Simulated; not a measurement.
{"formula": "YPd2Al", "space_group": "P6_3/mmc", "property": "surface energy and work function", "of": {"face": "(1 0 -1 0)", "terminations": ["2 Al, with YPd2 at 1.25 Å beneath it as cut", "YPd2, with YPd2 at 1.25 Å beneath it as cut"]}, "method": {"name": "r²SCAN on a slab", "program": "dft", "known_error": "In our r²SCAN tests, work functions were 0.2 eV too low on average and up to 0.7 (37 faces of 16 crystals), and five elements' mean surface energies within 21% of measurement; compounds' are untested."}, "notes": ["The surface stress is rough: in our test on one face of a metal, it went from 0.8 to 1.9 N/m with the mesh and the thickness.", "The cut breaks 15.1 Pd–Al (2.61 Å), 15.1 Y–Al (3.40 Å), 10.1 Y–Pd (2.96 Å) and 5.0 Pd–Pd (2.88 Å) bonds per nm², for the two new faces together.", "The slab's two sides differ, so its energy and stress are their means, and any pair of numbers is in the order of the terminations.", "The slab is bare and stoichiometric. A learned potential (PET-OMat) chose its cut and starting positions, from which r²SCAN relaxed it, with its middle held. A reconstruction may have been missed, and no other thickness was tried."], "caution": "The crystal's structure or ground state is in some doubt; see the notes after the results.", "values": {"mean_surface_energy_J_per_m2": 1.55, "work_function_eV": [3.97, 3.48], "mean_tensile_surface_stress_averaged_over_directions_N_per_m": 0.7, "outer_atoms_move_out_from_slab_middle_A": [{"Al": -0.22}, {"Y": -0.24, "Pd": -0.15}]}, "structure": {"cell": {"a": 4.345, "c": 9.15}, "sites": [["Y", "2c", "1/3", "2/3", 0.25], ["Pd", "4f", "1/3", "2/3", 0.5777], ["Al", "2a", 0, 0, 0]], "relaxed_in": "r²SCAN", "starting_structure": "a calculated one from the Materials Project", "slab": {"atoms": 24, "thickness_A": 11.3, "surface_cell": {"a": 4.35, "b": 9.15, "gamma": 90.0}}}, "ground_state": {"method": "r²SCAN", "program": "dft", "energy_above_hull_meV_per_atom": 0, "magnetic_order": "none"}, "notes_on_the_results": {"notes": ["Another cut of this face gives 1.56 J/m².", "The remaining notes are on the crystal's structure and ground state.", "Learned potentials relaxed some other structures of this formula and put them higher, and DFT didn't calculate them, so one may still be lower."]}, "run_times": {"this_property": ["The learned potential PET-OMat, first guess at the structure, which DFT may not use (8 atoms): 7 s on 4 vCPUs (Intel Xeon).", "The learned potential PET-OMat, screening and relaxations of candidate slabs, 3 runs (at most 112 atoms): from 41 s (1 face) to 3.4 min (13 faces) on 16 vCPUs (AMD EPYC), summing to 4.8 min.", "r²SCAN relaxation in a fixed cell, 5 runs (cell with vacuum): from 19 s (16 atoms, 81 k-points, 5 steps) to 74 s (48 atoms, 18 k-points, 6 steps) on 16 vCPUs (AMD EPYC), summing to 3.6 min.", "r²SCAN single point, 6 runs: from 19 s (16 atoms, 169 k-points, cell with vacuum) to 77 s (24 atoms, 78 k-points, cell with vacuum) on 16 vCPUs (AMD EPYC), summing to 4.9 min.", "r²SCAN single point, 3 runs (8 atoms): from 21 s (1,352 k-points) to 2.3 min (1,482 k-points) on 4 vCPUs (AMD EPYC), summing to 3.7 min.", "Together these used 3.8 vCPU-hours.", "These runs were for 5 cuts of its faces together."]}}